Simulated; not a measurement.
{"formula": "YCuSnSe2S", "space_group": "Cmcm", "property": "Bader charges", "method": {"name": "r²SCAN, with Bader's analysis of the density", "program": "our DFT code", "known_error": "In our tests on over 100 crystals, our DFT code's and VASP's mean charges of an element differed by 0.01 e in the median, and by about 0.3 e at most, in perchlorates, where our DFT code's match a calculation with all the electrons."}, "notes": ["A Bader charge is not an oxidation state: in a salt it's usually smaller, and in an alloy it also counts how the atoms share the space.", "Our own script averages the atoms' charges, and gives any maximum of the density on a bond between two like atoms of a non-metal or metalloid to those atoms.", "The values leave out spin–orbit coupling.", "The remaining notes are on the crystal's structure and ground state.", "r²SCAN puts Cu's and Ag's filled d levels too high, so such a compound's gap is typically 0.6 to 1.1 eV too narrow, and can close."], "values": {"mean_charges_e": {"Y": 1.94, "Cu": 0.34, "Sn": 1.09, "Se": -1.08, "S": -1.19}, "mean_basin_volumes_Å3": {"Y": 14.5, "Cu": 13.7, "Sn": 22.9, "Se": 29.7, "S": 25.1}}, "structure": {"cell": {"a": 3.982, "b": 13.291, "c": 10.252}, "sites": [["Y", "4a", 0, 0, 0], ["Cu", "4c", 0, 0.4762, 0.25], ["Sn", "4c", 0, 0.7471, 0.25], ["Se", "8f", 0, 0.3556, 0.0689], ["S", "4c", 0, 0.0743, 0.25]], "relaxed_in": "r²SCAN", "starting_structure": "a calculated one from the Open Quantum Materials Database"}, "ground_state": {"method": "r²SCAN", "program": "our DFT code", "energy_above_hull_meV_per_atom": 67, "magnetic_order": "none"}, "run_times": {"this_property": ["Our DFT code, r²SCAN single point with Bader charges (12 atoms, 180 k-points): 35 s on 4 vCPUs (AMD EPYC)."]}}